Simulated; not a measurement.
{"step": "Rh(acac)(CO)2* → Rh(acac)(CO)* + CO*", "covered_by": "NH*, 6 in the cell, or 3.8 a nm²", "abbreviations": {"acac": "acetylacetonate, C5H7O2"}, "face": "Rh(111)", "about": "Part of a network of reactions for the thermal atomic layer deposition of Rh on itself. The slab was cut from the crystal at rev-vdW-DF2's lattice (a = 3.811 Å), and is 6.6 Å thick, with its lowest 50% of atoms held. In rev-vdW-DF2's tests of this slab with Cl, CO and an adatom, a finer k-mesh than the energies' moved an energy of adsorption by up to 0.01 eV (0.6%), a wider cell (where the site was the same) by 0.04 eV (2.1%), and more held layers by 0.06 eV (3.0%), where the percentages are of those energies' mean size. The clean slab has no moment in rev-vdW-DF2, but r²SCAN+rVV10 has a magnetic state that is 3 meV an atom lower, which isn't used.", "method": "Plane-wave PAW DFT in our DFT code. rev-vdW-DF2 made the structures and vibrations, from starts that learned potentials proposed, and r²SCAN+rVV10, optB88-vdW and RPBE are single points on those structures. optB88-vdW is close kin to rev-vdW-DF2, so their agreement shows little. RPBE has no dispersion, so it binds large fragments too weakly, to the slab and to each other. A star marks what is adsorbed. Energies are electronic, with no zero-point energy unless they say so. PET-MAD ran with D3 dispersion. The slab is Rh100, with its lowest 50 atoms held, in a cell of 1.57 nm² by 25 Å, with a dipole correction. Its k-mesh is 2×2 shifted for structures and 3×3 for energies, which are extrapolated from a Gaussian smearing of 0.2 eV. Each energy had a search for lower electronic states. rev-vdW-DF2's also tested for a magnet, and the other methods have spin only where it found one. In a bond or a structure the slab's atoms are marked (s) and the layer's (l), and z is from the slab's highest atom under the layer alone. Atoms count as bonded within 1.22 times the sum of their covalent radii plus 0.1 Å, and hollows of different stacking aren't told apart. Wavenumbers are with the slab held still, so by the reduced mass the stretch of a bond to one of its atoms is too low, by up to about half where that atom is much the lighter. The layer is held still too, so the stretch of a heavy atom's bond to one of its light atoms can be several times too low. The layer's copies are spectators, and whatever the equation names is added to them. Every structure has that same count, which stay whole on the slab but are arranged anew, and its energy is taken against the layer alone, as its own search arranged it, which needn't be the lowest way. What is added can squeeze the spectators into the rest of a small cell, which can cost more than on a wide face at this coverage. Only a metal atom that is added, bare or in a complex, may bond to spectators, and not if one of its ligands is their like. Any other bond to one counts as another species, and so as another step. Whether such a layer would form, or last at a process's temperature, isn't tested here. Each reactant and product is at its lowest found, in a cell of its own with the whole layer. But Rh(acac)(CO)2* was sought by landing the free molecule, so a lower form may lie behind a barrier. A path may pass through such a form, and the values still count from the given one.", "the_layer_alone_in_rev-vdW-DF2": {"copies_by_their_bonds": {"N to 3 Rh": 6}}, "search": "The learned potential PET-MAD began 18 scans and 40 guesses with the bonds half made, tried tops in 80 further arrangements of the spectators, and refined the lowest. DFT tried 3 of its lowest paths, and a lower one may exist. Moves between sites, of the spectators too, are taken to be faster than the step.", "known_errors": ["Against 15 barriers of small molecules on Ru, Rh, Ir and NiAl, derived from measurements (three are those of functionals that match molecular beams, one of them RPBE), the mean absolute error was 0.41 eV (46% of the mean size) in rev-vdW-DF2, 0.50 (55%) in r²SCAN+rVV10, 0.35 (39%) in optB88-vdW and 0.16 (18%) in RPBE. On average rev-vdW-DF2 put the 7 from the gas 0.56 eV (77%) too low, the 5 splittings on the surface 0.29 eV (31%) too low and the 3 recombinations 0.28 eV (22%) too high. In rev-vdW-DF2, 29 differences between them of over 0.2 eV (0.87 on average) were 58% off, and 86% had the right sign. So rev-vdW-DF2 missed our pass mark (0.2 eV and 25%, with differences under 50% off and 85% right in sign). RPBE met it. Trends between faces are barely tested. No measured case had a halogen, a precursor or a large ligand, or was on Mo or a silicide.", "In all 26 whole reactions that were checked against tabulated enthalpies (of metal halides, carbonyls and RuO₄), all four methods put the way from the gaseous precursor to the film too far uphill, by a mean 1.6 to 1.9 eV a molecule (47% to 57% of the mean size). Their spread doesn't show this error, and how it's shared among the steps is unknown.", "That check is of clean faces. Among spectators only two values were checked, water's binding among O on Ru and CO's barrier to burning among O on Rh (with 0.44 of a layer, against the measured 0.5), and the mean absolute error was 0.18 eV (20% of the mean size) in rev-vdW-DF2, 0.33 (37%) in r²SCAN+rVV10, 0.18 (21%) in optB88-vdW and 0.27 (30%) in RPBE. These are too few for a pass.", "A lower arrangement may exist. A fragment that is no step's reactant has seldom had such a start.", "Of 161 random states and tops on covered faces, a search twice as long from another seed found one lower by over 0.1 eV for 29 (18%), by 1.12 eV at most, and only a higher one for 25. It found one for 1 of the 2 that had none.", "In 14 random cases with no spin in the narrower cells, VASP's r²SCAN+rVV10 gave the saddles' heights over their two ends within 0.008 eV of this program's on average (1.0% of their mean size), and 0.04 eV at worst."], "outcome": "The top is a saddle that was converged on DFT's forces, with a negative curvature along its mode. DFT relaxations from its two sides gave the structures before and after it. Those could stop at 0.05 eV/Å, so either may be a shelf and no true minimum.", "top_above_the_reactants_eV": {"covered": {"rev-vdW-DF2": 0.4, "r²SCAN+rVV10": 0.42, "optB88-vdW": 0.4, "RPBE": 0.37, "range": "0.05 eV, 13% of their mean size (0.02 eV without RPBE)"}, "clean": {"rev-vdW-DF2": 0.24, "r²SCAN+rVV10": 0.23, "optB88-vdW": 0.25, "RPBE": 0.24}}, "top_above_the_free_molecule_eV": {"covered": {"rev-vdW-DF2": -2.44, "r²SCAN+rVV10": -3.04, "optB88-vdW": -2.51, "RPBE": 0.13, "range": "3.17 eV, 156% of their mean size (0.60 eV without RPBE)", "signs": "differ, but only by RPBE's"}, "clean": {"rev-vdW-DF2": -3.03, "r²SCAN+rVV10": -3.71, "optB88-vdW": -3.02, "RPBE": -0.44}}, "rise_of_the_top_from_the_clean_face_eV": {"rev-vdW-DF2": 0.59, "r²SCAN+rVV10": 0.67, "optB88-vdW": 0.51, "RPBE": 0.57, "range": "0.16 eV, 27% of their mean size (0.16 eV without RPBE)", "signs": "agree"}, "entrance": "PET-MAD pressed the molecule through the layer onto the slab and lifted it off in several ways, and DFT relaxed only the highest point of the lowest one or two, with the height of its centre held and springs that keep its bonds from stretching far, which can raise it. A point whose layer then moved by over 0.8 Å is passed over, so the easiest way in may be lower. It lay 3.2 Å from the slab, and at -0.80 eV against the free molecule in rev-vdW-DF2. So no clear barrier over the gas was seen, but the potential may hide one further in.", "rates": {"about": "By transition-state theory, at kT/h over the highest in free energy of the top and the two sides, with no tunnelling, diffusion or count of equivalent paths. Where two fragments meet, a constant is per site, and is to be multiplied by both coverages. The adsorbate's atoms vibrate harmonically on a rigid slab, with imaginary modes and those under 50 cm⁻¹ raised to that, which understates the entropy of what is loosely bound. They leave out the layer's own vibrations and the entropy of its arrangements. The products apart have no energy here, so no rise to them is counted.", "°C": [200, 300, 400], "forward": {"rev-vdW-DF2_zero_point_change_to_the_top_eV": -0.03, "rev-vdW-DF2_prefactor_over_the_top_at_300_°C_per_s": "1.0e+13", "log10_rate_constant_per_s": {"rev-vdW-DF2": [9.0, 9.8, 10.3], "r²SCAN+rVV10": [8.8, 9.5, 10.1], "optB88-vdW": [9.0, 9.7, 10.2], "RPBE": [9.3, 10.0, 10.5], "range": [0.5, 0.5, 0.4], "range_without_RPBE": [0.2, 0.3, 0.2]}}, "from_the_gas": {"about": "Of an ideal gas that is trapped at every collision, and then either leaves or takes this step, on 15 sites a nm². It assumes a free way to where the path begins, which may be a ready hole in the layer, so the real chance may be orders of magnitude lower.", "collisions_per_site_and_s_at_10_Pa": [5000.0, 4600.0, 4200.0], "log10_chance_per_collision_if_the_way_in_is_free": {"rev-vdW-DF2": [0.0, 0.0, 0.0], "r²SCAN+rVV10": [0.0, 0.0, 0.0], "optB88-vdW": [0.0, 0.0, 0.0], "RPBE": [-7.6, -7.3, -7.1], "range": [7.6, 7.3, 7.1], "range_without_RPBE": [0.0, 0.0, 0.0]}}}, "in_rev-vdW-DF2": {"apart": {"Rh(acac)(CO)2*": "Rh to 3 Rh; C to 1 Rh (×3)"}, "along_the_path": {"before": {"eV_against_the_top_on_the_structures_mesh": -0.39, "parting_Rh1–C18_Å": 2.02, "bonded": "Rh to 3 Rh; C to 1 Rh (×3)"}, "top": {"eV_against_the_top_on_the_structures_mesh": 0.0, "parting_Rh1–C18_Å": 2.88, "bonded": "Rh to 3 Rh; C to 1 Rh (×3)"}, "after": {"eV_against_the_top_on_the_structures_mesh": -0.26, "parting_Rh1–C18_Å": 3.54, "bonded": "Rh to 3 Rh; C to 1 Rh (×2); C to 3 Rh"}}, "at_the_top": {"bonds_to_the_slab_Å": {"Rh1–Rh(s)": [2.5, 2.68, 2.8], "C8–Rh(s)": [2.27], "C16–Rh(s)": [1.99], "C18–Rh(s)": [1.86]}, "own_bonds_Å": {"C2–C6": 1.51, "Rh1–O7": 2.12, "C6–O7": 1.27, "C6–C8": 1.45, "C8–C10": 1.47, "C10–C11": 1.51, "Rh1–O15": 2.1, "C10–O15": 1.27, "Rh1–C16": 1.96, "C16–O17": 1.19, "C18–O19": 1.17}, "bader_charge_e": -0.47, "bader_charges_e": {"Rh1": 0.57, "C2": 0.01, "C6": 0.79, "O7": -1.08, "C8": -0.11, "C10": 0.78, "C11": 0.01, "O15": -1.09, "C16": 0.81, "O17": -1.11, "C18": 0.87, "O19": -1.13}, "work_function_eV": {"the_layer_alone": 4.21, "with_it": 4.21}, "wavenumbers_cm-1": "167i 41 50 60 73 80 101 116 126 150 157 166 180 214 218 228 235 243 268 347 388 407 434 438 450 476 488 561 588 652 804 888 910 966 984 992 1000 1146 1195 1329 1336 1346 1391 1401 1415 1422 1440 1470 1766 1878 2916 2930 2997 2998 3022 3031 3041", "to_the_nearest_spectators_Å": ["O7–H(l) 2.46", "H14–H(l) 3.05", "H13–N(l) 3.18"], "structure_Å": "Rh1 0.00 0.00 2.07; C2 -4.08 -1.01 3.27; H3 -4.16 -0.87 4.36; H4 -5.00 -0.65 2.79; H5 -3.96 -2.08 3.07; C6 -2.87 -0.24 2.79; O7 -1.74 -0.79 2.98; C8 -3.07 1.10 2.28; H9 -4.08 1.48 2.46; C10 -2.04 2.09 2.60; C11 -2.49 3.42 3.16; H12 -2.56 3.31 4.26; H13 -3.46 3.72 2.76; H14 -1.74 4.20 2.94; O15 -0.79 1.83 2.70; C16 0.89 -1.74 2.03; O17 1.33 -2.45 2.88; C18 2.53 1.35 1.80; O19 2.86 1.61 2.89; Rh(s) 0.62 -1.67 0.06; Rh(s) -0.79 0.67 -0.21; Rh(s) 1.93 0.71 0.17; Rh(s) -3.42 0.69 0.07; H(l) -2.04 -3.10 2.17; H(l) 0.44 6.21 2.24; N(l) -4.82 6.10 1.16"}}, "run_times": ["a search for a fragment's layers with the learned potential PET-MAD (162 atoms): 2,649 s on 16 vCPUs (AMD EPYC).", "anneals by molecular dynamics, and relaxations with a learned potential, and not DFT (112 atoms): 134 s on one shared H100.", "relaxations with a learned potential, and not DFT (112 atoms): 1 s on one shared H100.", "rev-vdW-DF2 relaxation of a slab in our DFT code, 4 runs (112 atoms): 78 to 91 s each on 16 vCPUs (AMD EPYC).", "rev-vdW-DF2 single point on a slab in our DFT code, with a search for lower electronic states, 4 runs (112 to 131 atoms): 61 to 1,559 s each on 16 vCPUs (AMD EPYC).", "a search for a fragment's poses with the learned potential PET-MAD (119 atoms): 940 s on 16 vCPUs (AMD EPYC).", "a search for a step's saddles with the learned potential PET-MAD, 2 runs (119 to 131 atoms): 701 to 1,223 s each on 16 vCPUs (AMD EPYC).", "a search for a fragment's poses among spectators with the learned potential PET-MAD (131 atoms): 1,022 s on 16 vCPUs (AMD EPYC).", "rev-vdW-DF2 search for a saddle and its ends in our DFT code, with the learned potential PET-MAD choosing the steps (131 atoms): 1,768 s on 16 vCPUs (AMD EPYC).", "r²SCAN+rVV10 single point on a slab in our DFT code, with a search for lower electronic states, 2 runs (112 to 131 atoms): 282 to 682 s each on 16 vCPUs (AMD EPYC).", "optB88-vdW single point on a slab in our DFT code, with a search for lower electronic states, 2 runs (112 to 131 atoms): 129 to 187 s each on 16 vCPUs (AMD EPYC).", "RPBE single point on a slab in our DFT code, with a search for lower electronic states, 2 runs (112 to 131 atoms): 79 to 131 s each on 16 vCPUs (AMD EPYC).", "rev-vdW-DF2 force constants of an adsorbate by finite differences in our DFT code, 4 runs (131 atoms): 1,311 to 1,597 s each on 16 vCPUs (AMD EPYC)."]}